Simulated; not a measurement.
{"formula": "Fe3Pd4Au", "space_group": "Pmma", "property": "magnetocrystalline anisotropy and orbital moments", "method": {"name": "r²SCAN with spin–orbit coupling, in the projected form, by second variation, summed by tetrahedra, without the spins' canting", "program": "dft", "known_error": "On 20 ferromagnetic metals in our tests, given their measured structures and orders, it had the measured easy direction for 16 and the anisotropy constant within a factor of two for 10, but another order can reverse its sign. r²SCAN has no unique form for spins that can tilt. On 60 random magnets with small cells, in the DFT code but with smearing, older PAW data and coarser k-meshes, the spin–orbit part in its multicollinear form, which we trust less, differed from the projected form's by a median of 21%, and had the other sign for 6."}, "notes": ["The anisotropy field is 2K/M, the magnetic hardness is √(K/μ₀M²), and the bound on the energy product is for a coercivity as large as that field.", "With so heavy an element, second variation can be a third off a self-consistent result.", "The anisotropy is for 0 K, and includes the dipolar energy. We haven't tested the orbital moments against measurements.", "An element's sites are numbered as they come in the structure.", "The remaining notes are on the crystal's structure and ground state.", "r²SCAN puts the magnetic metals Cr, Fe and Co too low in energy beside many of their compounds, so one that has been made can seem unstable, most of all where that element is among its competing phases.", "r²SCAN can give a metal moments that are too large, or that the real one lacks, and can choose the wrong order."], "structure": {"cell": {"a": 8.913, "b": 5.554, "c": 4.657}, "sites": [["Fe", "2a", 0, 0, 0], ["Fe", "2e", 0.25, 0, 0.3429], ["Fe", "2f", 0.25, 0.5, 0.3497], ["Pd", "4h", 0, 0.2424, 0.5], ["Pd", "4k", 0.25, 0.2444, 0.8499], ["Au", "2b", 0, 0.5, 0]], "relaxed_in": "r²SCAN", "starting_structure": "a calculated one from the Alexandria database"}, "values": {"anisotropy_constant_MJ_per_m3": 0.12, "anisotropy_energy_meV_per_magnetic_atom": 0.028, "easy_axis": "a", "hard_axis": "c", "direction_is_clear_of_the_k_point_error": true, "anisotropy_field_T": 0.26, "magnetic_hardness_parameter": 0.34, "bound_on_the_energy_product_kJ_per_m3": 178, "spin_magnetisation_T": 1.12, "orbital_moments_μB": {"spins along a": {"Fe1": 0.05, "Fe2": 0.062, "Fe3": 0.066, "Pd1": 0.025, "Pd2": 0.032, "Au": 0.029}, "spins along b": {"Fe1": 0.058, "Fe2": 0.056, "Fe3": 0.052, "Pd1": 0.027, "Pd2": 0.031, "Au": 0.033}}}, "ground_state": {"method": "r²SCAN", "program": "dft", "energy_above_hull_meV_per_atom": 48, "magnetic_order": "ferromagnetic"}, "notes_on_the_results": {"notes": ["Spin–orbit coupling is added to the collinear state by second variation. In r²SCAN the spin moments within atomic spheres are Fe1 3.35, Fe2 3.36, Fe3 3.43, Pd1 0.30, Pd2 0.32, Au 0.07 μB. The magnetic atoms are taken to be those of Fe1, Fe2 and Fe3.", "The easiest direction is a. Spins along b cost 0.0278 meV per magnetic atom more, and along c, the hardest, 0.1575. The barrier between the first two is K = 0.116 MJ/m³, to within about 0.024 from the k-points and how they are summed.", "In meV per magnetic atom, the energy along b less that along a is made of +0.0224 from spin–orbit coupling in second variation with smearing, +0.0115 from removing the smearing and −0.0061 from the dipolar fields between the atoms (without a sample's shape). Half the change in each element's spin–orbit energy is Fe +0.0406, Pd −0.0141, Au +0.0073. That splits what two elements cause together equally between them, and would add up to the first part if second order were exact. Here the shares add up to +0.0338, which is far from it, so they are at best a rough guide to which element causes the anisotropy.", "Orbital moments are means over a site's atoms, projected on orthogonalised (Löwdin) atomic orbitals, in second variation, and positive where parallel to the atom's spin.", "The dipolar part is summed over the spin density of the run without spin–orbit coupling. It leaves out each atom's field on itself, taking an atom to be all the points that lie nearest to it. With touching spheres as the atoms, it would be −0.0055 meV per magnetic atom, in place of −0.0061.", "In its projected form, r²SCAN sees the spin density only along the direction that is being tested, so a tilt of the spins away from that direction has no exchange field. Symmetry lets the spins cant when they lie along some of these directions. The projected form leaves out the energy of that canting, which can exceed the whole anisotropy, and reverse its sign.", "The finest k-mesh has 5,184 points. The directions' energies are summed on it by tetrahedra, which have no smearing but converge more slowly with the k-mesh. The density, the spin and orbital moments and the elements' shares have a Gaussian smearing of 0.1 eV. The PAW data and the cutoff, of 561 eV, are the defaults of the DFT code."]}, "run_times": {"this_property": ["r²SCAN single point (16 atoms, 192 k-points, spin-polarised): 34 s on 8 vCPUs (Intel Xeon).", "NumPy and SciPy, dipolar sum over the spin density: 5 s on 8 vCPUs (Intel Xeon).", "r²SCAN single point with force-theorem magnetic anisotropy, continued from the converged state, 2 runs (16 atoms, 192 k-points, spin-polarised): 4.8 min (1,536-point k-mesh for the non-self-consistent bands) and 14 min (5,184-point k-mesh for the non-self-consistent bands) on 8 vCPUs (Intel Xeon).", "Together these used 2.6 vCPU-hours."]}}